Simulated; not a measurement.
{"material": "amorphous SiO₂/largely crystalline HfO₂ with an oxide layer of 75% Te and 25% Sr", "family": "dipole layers between amorphous silica and largely crystalline hafnia", "design": {"dopant": "Sr", "codopant": "Te", "share": 75}, "added_cations_1e14_per_cm2": {"Sr": 1.81, "Te": 5.44}, "method": "Learned potentials made this structure. NEP89 quenched the two films, and PET-MAD relaxed them, and then, with every mass set to 25 u, melted the middle of the stack at 5000 K, held it at 3200 K for 4.5 ps, cooled it to 1400 K in 9 ps and then to 100 K, and relaxed it. r²SCAN at 500 eV (PAW, Γ point, dipole correction) then relaxed it for up to 12 steps, towards 0.12 eV/Å. Atoms tagged 0 stayed where the potentials put them, and those tagged 2 moved as one body. The undoped stacks' and crystalline oxides' values were calculated beforehand in the DFT code, with the same PAW files. A threshold shift is the vacuum step of a blank, which is the same stack with a layer of HfO₂, less this stack's.", "check_against_measurements": "This method missed its check: for six elements, differences between mean shifts were 0.32 V off, where 0.25 was allowed and predicting no change gives 0.44. That supports a large change's direction, and not its size. The other quantities are unchecked. Measured with Sr alone, in other stacks: the most negative of five caps of unknown dose (Kirsch et al., Applied Physics Letters, 2008), whose shifts were 0.25 to 0.6 V in size (Sivasubramani et al., VLSI Symposium 2007). No measured shift was compared for Te.", "limits": "There is no silicon channel, gate metal or fixed charge, and the layer was put at the interface by hand. The potentials have no explicit long-range electrostatics. PET-MAD's energies favour large dipoles more than r²SCAN's do, so it probably exaggerates differences between layers. The slab's free faces can set its gap. The melt's height is fixed by an assumed volume for each oxide, which the added thickness mostly repeats.", "note": "This is one small glass. Its step scatters from glass to glass by 0.6 to 1.2 V, depending on the layer, so only the mean of many is a prediction. A state's shares are as the DFT code divides it among the atoms, and another division would give other shares.", "zero_of_the_shifts": "The blank only adds HfO₂ to HfO₂, which should shift nothing, yet its vacuum step lies 0.26 ± 0.05 V from that of the stack with no layer, for an unknown cause. So the zero of these shifts is unsure by about that much, and those from the blank were mostly more negative than the measured ones.", "threshold_shift_of_all_cells_V": {"mean": -0.873, "standard_error": 0.079, "cells": 127, "mean_from_the_stack_with_no_layer": -0.61}, "r2SCAN": {"vacuum_step_hafnia_less_silica_eV": -0.286, "slab_gap_eV": 3.116, "highest_filled_state_shares": {"O": 0.72, "Si": 0.0, "Hf": 0.05, "Te": 0.23, "Sr": 0.0}, "lowest_empty_state_shares": {"O": 0.47, "Si": 0.02, "Hf": 0.04, "Te": 0.47, "Sr": 0.01}, "threshold_shift_V": -0.741, "largest_force_left_eV_per_angstrom": 0.106, "dopants": {"Sr": {"effective_coordination_number": 6.21, "oxygen_bond_angstrom": 2.591, "share_of_its_oxygens_on_Si": 0.43, "share_of_its_oxygens_on_Hf": 0.57}, "Te": {"effective_coordination_number": 3.39, "oxygen_bond_angstrom": 1.936, "share_of_its_oxygens_on_Si": 0.3, "share_of_its_oxygens_on_Hf": 0.55}}, "Si_O_Si_bridges": 42, "oxygens_on_one_Si": 12, "O_O_bonds": 0}, "structure_from_the_learned_potentials": {"cell_angstrom": [10.5, 10.5, 30.0], "elements": "O Si O Si O O O O O O Si O Si O O O O Si O Si O O O Si O O Si O O O O Si Si Si O O Si O Si O O O O O O O Si Si Si O Si O Si Si O Si O O O O Si O Si Si O O O O O O Si O O Hf O O O O O O O Hf O O Hf O O Hf Hf Hf Hf O O O O O Hf O O O O O Hf O Hf Hf Hf O Hf O Hf Hf O O O Hf O Hf Hf O O O O Hf O O O O O O Hf O O Hf O O Hf O O Hf Hf O O O O Te O O Te O Sr Te Te O O O O Te O O O Te O O Sr O", "tags": "1000110001011011010110111001100111110001110011100010011110000100000001001121121222111222111222112121122121211221121121122122122221122211211222111111111111111111111111", "positions_angstrom": [[0.902, 2.85, 10.614], [8.499, 0.38, 6.571], [6.005, 5.307, 8.163], [9.253, 5.872, 7.106], [8.233, 1.834, 11.71], [6.933, 3.47, 10.029], [2.183, 1.842, 8.352], [8.112, 10.235, 8.014], [0.698, 2.908, 6.431], [6.57, 8.968, 9.573], [9.8, 2.844, 7.278], [10.23, 5.474, 10.36], [0.96, 1.681, 9.47], [5.594, 0.103, 7.544], [2.236, 4.979, 10.836], [10.072, 0.52, 13.12], [1.512, 9.627, 8.02], [7.382, 8.593, 10.929], [10.091, 1.973, 8.615], [9.598, 6.926, 9.93], [7.846, 8.051, 14.465], [7.318, 10.379, 5.559], [6.461, 0.978, 9.892], [5.086, 3.108, 13.39], [8.439, 9.748, 11.354], [7.854, 5.862, 6.273], [1.434, 7.113, 6.256], [1.83, 8.922, 12.227], [2.692, 8.614, 9.962], [1.994, 0.681, 5.991], [9.397, 4.352, 7.644], [2.577, 7.601, 12.913], [1.331, 9.178, 10.703], [1.021, 3.379, 16.209], [3.388, 8.314, 14.168], [3.631, 6.717, 11.979], [5.011, 2.874, 6.356], [5.503, 6.865, 6.056], [4.252, 7.87, 6.063], [8.238, 7.224, 10.768], [1.385, 6.702, 13.502], [1.071, 0.288, 10.377], [9.069, 6.907, 8.369], [4.816, 9.271, 5.348], [0.133, 8.166, 10.247], [4.616, 4.574, 10.114], [6.835, 2.138, 10.959], [2.5, 8.381, 8.412], [2.096, 2.129, 6.747], [8.59, 2.023, 6.548], [3.738, 5.158, 11.388], [5.71, 4.23, 5.775], [5.738, 3.947, 9.039], [0.754, 4.439, 11.107], [6.291, 3.749, 14.295], [8.653, 0.427, 12.468], [0.435, 4.266, 12.671], [1.685, 7.072, 7.876], [0.053, 6.23, 6.138], [9.991, 10.393, 6.265], [1.025, 9.971, 6.49], [5.684, 2.279, 12.097], [6.66, 10.376, 8.726], [6.28, 5.552, 6.562], [3.852, 8.416, 7.53], [5.303, 1.534, 5.474], [3.381, 3.003, 6.322], [5.571, 2.79, 7.9], [1.128, 8.597, 5.662], [2.172, 2.24, 15.915], [5.718, 0.02, 5.921], [2.946, 6.941, 5.571], [1.315, 2.421, 20.447], [8.152, 9.249, 19.097], [6.38, 9.176, 22.833], [6.306, 5.294, 18.882], [9.884, 7.983, 18.939], [6.378, 3.93, 22.834], [1.515, 4.87, 15.794], [8.13, 3.604, 24.645], [8.13, 8.855, 24.646], [4.628, 5.044, 23.128], [1.176, 7.733, 20.652], [1.198, 0.014, 21.008], [10.043, 1.168, 20.518], [9.879, 9.178, 22.829], [1.136, 1.161, 24.592], [8.129, 10.292, 23.119], [0.899, 4.035, 19.404], [2.953, 1.183, 20.402], [8.072, 4.151, 19.04], [9.882, 1.203, 22.638], [4.63, 1.161, 24.592], [2.876, 3.931, 22.835], [4.153, 2.193, 14.328], [8.101, 0.24, 20.929], [4.63, 10.291, 23.12], [4.655, 10.437, 20.963], [1.127, 3.601, 24.652], [9.814, 5.35, 18.974], [10.395, 3.152, 15.052], [6.379, 6.454, 22.643], [2.878, 7.707, 24.224], [8.102, 7.881, 20.695], [2.878, 2.454, 24.22], [4.677, 3.908, 19.249], [9.879, 2.457, 24.22], [9.908, 6.904, 15.656], [0.174, 5.397, 14.406], [1.125, 8.854, 24.646], [1.129, 5.042, 23.127], [9.829, 6.693, 20.532], [3.094, 10.321, 18.926], [2.882, 1.208, 22.632], [4.692, 3.772, 16.994], [2.878, 6.528, 20.467], [4.625, 3.602, 24.648], [6.381, 6.661, 20.435], [4.688, 9.083, 18.936], [9.882, 3.926, 22.833], [8.122, 1.164, 24.59], [9.381, 2.944, 19.919], [1.135, 6.414, 24.596], [1.128, 10.294, 23.119], [5.313, 6.804, 15.323], [2.884, 6.457, 22.64], [2.878, 9.182, 22.838], [9.879, 6.453, 22.642], [8.131, 6.413, 24.598], [8.047, 5.277, 20.892], [6.234, 1.203, 20.524], [6.377, 1.204, 22.634], [4.63, 8.851, 24.646], [6.38, 7.705, 24.224], [4.541, 2.495, 20.725], [4.473, 8.894, 16.854], [9.879, 7.71, 24.222], [4.673, 5.255, 20.934], [4.596, 7.744, 20.483], [6.377, 2.456, 24.218], [8.131, 5.043, 23.125], [4.629, 6.411, 24.602], [0.966, 8.886, 16.833], [3.377, 2.331, 18.534], [4.138, 4.266, 12.692], [8.045, 3.338, 15.12], [2.788, 4.912, 19.165], [8.607, 4.982, 14.447], [9.874, 8.791, 15.748], [9.696, 0.105, 18.91], [1.388, 1.898, 13.31], [3.983, 2.085, 16.618], [3.692, 7.448, 15.919], [1.03, 5.299, 21.035], [6.512, 7.887, 18.721], [2.761, 7.696, 18.697], [7.438, 0.172, 13.596], [6.408, 9.066, 13.952], [0.488, 3.188, 17.672], [8.439, 8.929, 16.996], [6.597, 2.764, 19.297], [1.18, 8.943, 18.936], [6.274, 8.441, 12.136], [6.32, 10.412, 18.947], [7.359, 6.586, 16.524], [7.932, 4.05, 16.9]]}, "structure_after_r2SCAN": {"cell_angstrom": [10.5, 10.5, 30.0], "elements": "O Si O Si O O O O O O Si O Si O O O O Si O Si O O O Si O O Si O O O O Si Si Si O O Si O Si O O O O O O O Si Si Si O Si O Si Si O Si O O O O Si O Si Si O O O O O O Si O O Hf O O O O O O O Hf O O Hf O O Hf Hf Hf Hf O O O O O Hf O O O O O Hf O Hf Hf Hf O Hf O Hf Hf O O O Hf O Hf Hf O O O O Hf O O O O O O Hf O O Hf O O Hf O O Hf Hf O O O O Te O O Te O Sr Te Te O O O O Te O O O Te O O Sr O", "tags": "1000110001011011010110111001100111110001110011100010011110000100000001001121121222111222111222112121122121211221121121122122122221122211211222111111111111111111111111", "positions_angstrom": [[0.928, 2.834, 10.559], [8.499, 0.38, 6.571], [6.005, 5.307, 8.163], [9.253, 5.872, 7.106], [8.177, 1.816, 11.743], [6.958, 3.474, 10.001], [2.183, 1.842, 8.352], [8.112, 10.235, 8.014], [0.698, 2.908, 6.431], [6.518, 8.937, 9.5], [9.8, 2.844, 7.278], [10.188, 5.458, 10.327], [0.96, 1.657, 9.449], [5.594, 0.103, 7.544], [2.207, 4.994, 10.672], [10.028, 0.396, 13.009], [1.512, 9.627, 8.02], [7.301, 8.557, 10.871], [10.091, 1.973, 8.615], [9.559, 6.914, 9.933], [7.837, 7.868, 14.159], [7.318, 10.379, 5.559], [6.47, 0.975, 9.867], [4.998, 3.049, 13.268], [8.338, 9.739, 11.256], [7.854, 5.862, 6.273], [1.434, 7.113, 6.256], [1.767, 8.872, 12.21], [2.664, 8.61, 9.962], [1.994, 0.681, 5.991], [9.397, 4.352, 7.644], [2.509, 7.526, 12.842], [1.289, 9.156, 10.694], [0.929, 3.064, 15.972], [3.338, 8.206, 14.085], [3.581, 6.678, 11.899], [5.011, 2.874, 6.356], [5.503, 6.865, 6.056], [4.252, 7.87, 6.063], [8.186, 7.201, 10.748], [1.345, 6.592, 13.421], [1.061, 0.274, 10.365], [9.069, 6.907, 8.369], [4.816, 9.271, 5.348], [0.091, 8.157, 10.228], [4.611, 4.548, 10.09], [6.823, 2.14, 10.924], [2.5, 8.381, 8.412], [2.096, 2.129, 6.747], [8.59, 2.023, 6.548], [3.68, 5.128, 11.321], [5.71, 4.23, 5.775], [5.738, 3.947, 9.039], [0.753, 4.425, 11.016], [6.223, 3.686, 14.133], [8.583, 0.355, 12.423], [0.475, 4.194, 12.565], [1.685, 7.072, 7.876], [0.053, 6.23, 6.138], [9.991, 10.393, 6.265], [1.025, 9.971, 6.49], [5.592, 2.265, 11.955], [6.66, 10.376, 8.726], [6.28, 5.552, 6.562], [3.852, 8.416, 7.53], [5.303, 1.534, 5.474], [3.381, 3.003, 6.322], [5.571, 2.79, 7.9], [1.128, 8.597, 5.662], [2.079, 1.947, 15.611], [5.718, 0.02, 5.921], [2.946, 6.941, 5.571], [1.237, 2.046, 20.113], [8.077, 8.923, 18.807], [6.294, 8.77, 22.493], [6.237, 4.944, 18.545], [9.805, 7.644, 18.605], [6.292, 3.523, 22.495], [1.446, 4.584, 15.689], [8.045, 3.197, 24.306], [8.044, 8.448, 24.306], [4.542, 4.637, 22.788], [1.09, 7.348, 20.324], [1.109, -0.36, 20.675], [9.962, 0.814, 20.191], [9.793, 8.771, 22.49], [1.051, 0.754, 24.253], [8.043, 9.886, 22.78], [0.827, 3.662, 19.08], [2.857, 0.808, 20.075], [8.011, 3.796, 18.73], [9.796, 0.796, 22.299], [4.545, 0.754, 24.252], [2.79, 3.524, 22.495], [4.103, 2.04, 14.136], [8.016, -0.154, 20.603], [4.544, 9.885, 22.781], [4.594, 10.045, 20.617], [1.041, 3.195, 24.313], [9.75, 5.0, 18.634], [10.322, 2.957, 14.784], [6.293, 6.047, 22.304], [2.793, 7.301, 23.885], [8.027, 7.509, 20.385], [2.792, 2.048, 23.88], [4.616, 3.537, 18.923], [9.794, 2.05, 23.881], [9.83, 6.702, 15.487], [0.148, 5.225, 14.31], [1.039, 8.448, 24.307], [1.043, 4.635, 22.788], [9.751, 6.329, 20.199], [3.023, 9.96, 18.608], [2.796, 0.801, 22.293], [4.667, 3.378, 16.707], [2.792, 6.142, 20.138], [4.539, 3.195, 24.309], [6.304, 6.289, 20.114], [4.641, 8.762, 18.7], [9.796, 3.52, 22.494], [8.036, 0.758, 24.25], [9.313, 2.607, 19.639], [1.049, 6.007, 24.257], [1.042, 9.887, 22.78], [5.319, 6.633, 15.01], [2.798, 6.051, 22.301], [2.792, 8.775, 22.498], [9.793, 6.046, 22.303], [8.045, 6.006, 24.259], [7.966, 4.902, 20.555], [6.161, 0.849, 20.203], [6.291, 0.797, 22.294], [4.544, 8.444, 24.306], [6.294, 7.298, 23.885], [4.459, 2.106, 20.382], [4.437, 8.608, 16.622], [9.794, 7.303, 23.882], [4.597, 4.866, 20.593], [4.506, 7.356, 20.177], [6.291, 2.049, 23.878], [8.045, 4.636, 22.786], [4.543, 6.004, 24.263], [0.895, 8.639, 16.548], [3.252, 1.992, 18.195], [3.998, 4.195, 12.618], [8.0, 3.133, 14.806], [2.711, 4.545, 18.836], [8.588, 4.79, 14.198], [9.802, 8.584, 15.497], [9.581, -0.206, 18.576], [1.371, 1.778, 13.089], [3.886, 1.73, 16.324], [3.698, 7.171, 15.696], [0.945, 4.912, 20.7], [6.433, 7.55, 18.424], [2.659, 7.334, 18.37], [7.384, 0.057, 13.547], [6.382, 8.926, 13.875], [0.346, 2.744, 17.391], [8.334, 8.698, 16.689], [6.538, 2.42, 19.01], [1.111, 8.578, 18.608], [6.157, 8.432, 12.037], [6.25, 10.093, 18.616], [7.328, 6.293, 16.236], [7.906, 3.757, 16.59]]}, "run_times": ["melt and quench of 2 cells with the learned potential PET-MAD, 64 runs (166 atoms): 2,461 to 4,590 s each on 4 vCPUs (AMD EPYC, Intel Xeon).", "r²SCAN relaxation, 128 runs (166 atoms): 135 to 1,340 s each on 16 vCPUs (AMD EPYC, Intel Xeon).", "HSE06 single point, 3 runs (166 atoms): 553 to 999 s each on 16 vCPUs (AMD EPYC, Intel Xeon)."]}